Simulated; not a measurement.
{"formula": "CaZn2F6", "space_group": "C2/m", "property": "infrared spectrum", "method": {"name": "r²SCAN, from the harmonic vibrations at Γ and the Born charges", "program": "dft", "known_error": "In our tests of r²SCAN on 200 measured infrared and Raman lines of 41 crystals, half of the frequencies were within 1.6% and nine in ten within 7%, soft ones worst, but no intensity was compared with a measurement."}, "notes": ["By symmetry, the optical modes are 8Ag + 4Bg, seen in Raman spectra alone; and 4Au + 8Bu, seen in infrared spectra alone.", "Only a few kinds of bond are examined in naming a mode's motion, so it may also stretch others.", "The lines are at their harmonic, transverse frequencies. Stability away from Γ wasn't calculated. Intensities are areas, averaged over directions and for a mole of the formula as it's written. A relative one has the largest as 100, and is null where symmetry forbids the line. Brackets give the direction of the field that is absorbed. Only the main shares of the kinetic energy are given.", "The remaining notes are on the crystal's structure and ground state.", "The gap of a halide in r²SCAN is typically 25 to 35% too narrow, by our tests."], "caution": "Some of these results are doubtful; see the notes after them.", "values": {"infrared_active_lines": 12, "strongest_line_cm-1": 338, "its_intensity_km_per_mol": 414, "total_intensity_km_per_mol": 2111, "highest_polar_longitudinal_frequency_cm-1": 523, "lines": [{"frequency_cm-1": 77, "symmetry": "Bu (⊥ b)", "relative_intensity": 31, "raman_active": false, "kinetic_energy": "F 58%, Ca 35%"}, {"frequency_cm-1": 106, "symmetry": "Ag", "relative_intensity": null, "raman_active": true, "kinetic_energy": "F 58%, Zn 42%"}, {"frequency_cm-1": 112, "symmetry": "Bg", "relative_intensity": null, "raman_active": true, "kinetic_energy": "F 84%, Zn 16%"}, {"frequency_cm-1": 130, "symmetry": "Au (∥ b)", "relative_intensity": 0, "raman_active": false, "kinetic_energy": "Ca 54%, F 24%, Zn 21%"}, {"frequency_cm-1": 138, "symmetry": "Bg", "relative_intensity": null, "raman_active": true, "kinetic_energy": "Zn 72%, F 28%"}, {"frequency_cm-1": 149, "symmetry": "Ag", "relative_intensity": null, "raman_active": true, "kinetic_energy": "F 77%, Zn 23%"}, {"frequency_cm-1": 157, "symmetry": "Au (∥ b)", "relative_intensity": 22, "raman_active": false, "kinetic_energy": "F 83%, Zn 16%"}, {"frequency_cm-1": 164, "symmetry": "Bu (⊥ b)", "relative_intensity": 23, "raman_active": false, "kinetic_energy": "F 82%"}, {"frequency_cm-1": 204, "symmetry": "Bu (⊥ b)", "relative_intensity": 69, "raman_active": false, "kinetic_energy": "F 77%, Zn 21%", "motion": "stretches Zn–F"}, {"frequency_cm-1": 211, "symmetry": "Ag", "relative_intensity": null, "raman_active": true, "kinetic_energy": "F 72%, Zn 28%"}, {"frequency_cm-1": 228, "symmetry": "Bu (⊥ b)", "relative_intensity": 4, "raman_active": false, "kinetic_energy": "Ca 56%, F 30%"}, {"frequency_cm-1": 230, "symmetry": "Ag", "relative_intensity": null, "raman_active": true, "kinetic_energy": "Zn 66%, F 34%"}, {"frequency_cm-1": 256, "symmetry": "Bg", "relative_intensity": null, "raman_active": true, "kinetic_energy": "F 96%"}, {"frequency_cm-1": 259, "symmetry": "Ag", "relative_intensity": null, "raman_active": true, "kinetic_energy": "F 76%, Zn 24%", "motion": "stretches Zn–F"}, {"frequency_cm-1": 279, "symmetry": "Au (∥ b)", "relative_intensity": 98, "raman_active": false, "kinetic_energy": "F 66%, Ca 31%"}, {"frequency_cm-1": 287, "symmetry": "Bu (⊥ b)", "relative_intensity": 2, "raman_active": false, "kinetic_energy": "Ca 51%, Zn 31%, F 18%"}, {"frequency_cm-1": 333, "symmetry": "Ag", "relative_intensity": null, "raman_active": true, "kinetic_energy": "F 99%", "motion": "stretches Zn–F"}, {"frequency_cm-1": 338, "symmetry": "Bu (⊥ b)", "relative_intensity": 100, "raman_active": false, "kinetic_energy": "F 75%, Zn 16%", "motion": "stretches Zn–F"}, {"frequency_cm-1": 379, "symmetry": "Bu (⊥ b)", "relative_intensity": 75, "raman_active": false, "kinetic_energy": "F 85%", "motion": "stretches Zn–F"}, {"frequency_cm-1": 414, "symmetry": "Bu (⊥ b)", "relative_intensity": 25, "raman_active": false, "kinetic_energy": "F 95%", "motion": "stretches Zn–F"}, {"frequency_cm-1": 432, "symmetry": "Au (∥ b)", "relative_intensity": 61, "raman_active": false, "kinetic_energy": "F 86%", "motion": "stretches Zn–F"}, {"frequency_cm-1": 433, "symmetry": "Ag", "relative_intensity": null, "raman_active": true, "kinetic_energy": "F 88%", "motion": "stretches Zn–F"}, {"frequency_cm-1": 476, "symmetry": "Ag", "relative_intensity": null, "raman_active": true, "kinetic_energy": "F 97%", "motion": "stretches Zn–F"}, {"frequency_cm-1": 491, "symmetry": "Bg", "relative_intensity": null, "raman_active": true, "kinetic_energy": "F 92%", "motion": "stretches Zn–F"}]}, "structure": {"cell": {"a": 10.235, "b": 3.87, "c": 7.086, "beta": 119.73}, "sites": [["Ca", "2a", 0, 0, 0], ["Zn", "4i", 0.1737, 0, 0.6054], ["F", "4i", 0.0161, 0, 0.693], ["F", "4i", 0.2829, 0, 0.4074], ["F", "4i", 0.3526, 0, 0.8966]], "relaxed_in": "r²SCAN", "starting_structure": "a calculated one from the Alexandria database"}, "ground_state": {"method": "r²SCAN", "program": "dft", "energy_above_hull_meV_per_atom": 37, "magnetic_order": "none"}, "notes_on_the_results": {"notes": ["The second strongest line, at 279 cm⁻¹, is 98% as strong as the strongest, so a small error could make them change places.", "The Born charges, as means over directions and each element's atoms, are 2.38 for Ca, 2.19 for Zn and −1.13 for F. A line's dipole needn't follow from the mean Born charges, since their principal values run from −1.57 to −0.67 for F.", "The remaining notes are on the crystal's structure and ground state.", "Another structure of this formula, one from Alexandria in space group P-31m, lies 20 meV per atom below the crystal."]}, "run_times": {"this_property": ["r²SCAN DFPT Γ-point phonons, permittivity and Born charges with their ground state (9 atoms, 100 k-points, further k-points of its own for the field's response): 15 s on 16 vCPUs (Intel Xeon)."]}}